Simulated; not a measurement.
{"formula": "TmCu2Ge2", "space_group": "I4/mmm", "property": "a calculation that gave no result", "of": {"calculation": "a search for hops in a learned potential", "settings": {"ion": "Cu", "by": "vacancy"}}, "method": {"name": "a search for hops in a learned potential, for the crystal as relaxed in r²SCAN", "program": "UPET 0.3.1, and our DFT code"}, "notes": ["The remaining notes are on the crystal's structure and ground state.", "Tm is calculated as trivalent, with its 4f electrons held in the core, so their moment and levels are left out. Its PAW file is pslibrary's, regenerated with an added f projector that was set by agreement with VASP."], "caution": "The crystal's structure or ground state is in some doubt; see the notes after the results.", "structure": {"cell": {"a": 3.984, "c": 10.262}, "sites": [["Tm", "2a", 0, 0, 0], ["Cu", "4d", 0, 0.5, 0.25], ["Ge", "4e", 0, 0, 0.382]], "relaxed_in": "r²SCAN", "starting_structure": "a calculated one from the Materials Project"}, "ground_state": {"method": "r²SCAN", "program": "our DFT code", "energy_above_hull_meV_per_atom": 0, "magnetic_order_without_4f_moments": "none"}, "notes_on_the_results": {"notes": ["No barrier is given for Cu by vacancies, since the lowest path that was found between Cu's own sites needs a hop of 2.82 Å, while Ge's lie 2.41 Å from them, so that a cycle of jumps through those, which isn't tried, may be lower. So DFT had no sound path to calculate. The search ran in the learned potential PET-OMat, in a supercell of 45 atoms that repeats every 9.9 Å, with the crystal's lattice held. The vacancy and its saddles were then relaxed again in a cell of 270 atoms (16.9 Å), whose energies are given. Energies are counted from the vacancy's lowest form. The hops are one of 2.82 Å along ⟨110⟩, with its saddle at 1.46 eV; one of 3.98 Å along a, at 2.04 eV; one of 5.13 Å along c, at 2.94 eV; one of 5.85 Å along ⟨111⟩, at 3.18 eV. As the potential relaxes them, without DFT, the hops that it followed to a saddle cross the crystal in the ab plane at 1.46 eV, which fails a check and may be far off. That figure doesn't count as a value. Every barrier, place, length and energy here, but the perfect crystal's, comes from structures that the learned potential relaxed and DFT didn't. Within one search, any second potential only recalculates the energies, with no atom moved, and its figures aren't given here.", "The remaining notes are on the crystal's structure and ground state.", "Learned potentials relaxed some other structures of this formula and put them higher, and DFT didn't calculate them, so one may still be lower."]}, "run_times": {"this_calculation": ["The learned potential PET-OMat, relaxations and nudged elastic bands for a vacancy's hops, then single points of the smaller cell in MACE-MPA-0 (44 atoms, at least 4 paths, minima and saddles relaxed again with 269 atoms): 7.8 min on 16 vCPUs (AMD EPYC)."]}}